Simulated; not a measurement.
{"formula": "Mn3Pd5", "space_group": "Cmmm", "property": "dilute substitutional solute", "of": {"solute": "Sn"}, "method": {"name": "r²SCAN supercell, relaxed in a fixed cell and corrected for its strain", "program": "dft", "known_error": "In pure non-magnetic metals, plain r²SCAN missed 22 measured heats of solution by 0.13 eV on average and up to 0.5, 32 changes of volume by 0.6 Å³ and up to 3.8, with transition metals' the worst, and 18 bindings with a vacancy by 0.07 eV and up to 0.2, and all three heats at saturation were 0.3 to 0.7 eV too high; no compound was checked; no magnet was checked in this functional."}, "notes": ["An element's sites are numbered in the order in which the structure lists them.", "The remaining notes are on the crystal's structure and ground state.", "r²SCAN can give a metal moments that are too large, or that the real one lacks, and can choose the wrong order.", "r²SCAN's large moments on Mn made several metals' volumes over 5% too large in our tests."], "structure": {"cell": {"a": 7.447, "b": 7.966, "c": 4.001}, "sites": [["Mn", "2a", 0, 0, 0], ["Mn", "4j", 0, 0.2669, 0.5], ["Pd", "2b", 0.5, 0, 0], ["Pd", "4e", 0.25, 0.25, 0], ["Pd", "4h", 0.2323, 0, 0.5]], "relaxed_in": "r²SCAN", "starting_structure": "a calculated one from the Materials Project"}, "values": {"replaces": "Mn", "site": ["Mn", "2a", 0, 0, 0], "heat_of_solution_from_its_element_eV": -1.35, "chemical_potential_of_the_replaced_atom_for_that_heat_from_its_element_eV": -0.88, "heat_of_solution_at_saturation_eV": -0.08, "change_of_volume_Å3_per_solute_atom": 4.9}, "ground_state": {"method": "r²SCAN", "program": "dft", "energy_above_hull_meV_per_atom": 2, "magnetic_order": "ferrimagnetic"}, "notes_on_the_results": {"notes": ["One atom of Sn took the place of one of Mn or Pd in a ferrimagnetic supercell of 64 atoms that repeats every 10.9 Å, and the atoms were relaxed in the fixed cell. Each of five unlike sites was calculated.", "Its heat of solution on Mn1 is −1.35 eV, counted from grey Sn (space group Fd-3m), so dissolving it gives off heat. That is for the growth of the host that favours the solute most, with a chemical potential, counted from the element at 0 K, of −0.88 eV for Mn, in equilibrium with solid MnPd₂ from the Materials Project and solid Mn₇Pd₉ from the Materials Project. The heat would be −1.21 eV on Mn2, −1.11 eV on Pd1, −0.47 eV on Pd2 and −0.36 eV on Pd3, in the growth that favours each. At saturation the heat on Mn1 is −0.08 eV, with chemical potentials, counted from the elements at 0 K, of −1.27 eV for Sn and −0.88 eV for Mn, in equilibrium with solid MnPd₂ from the Materials Project, solid Mn₇Pd₉ from the Materials Project and solid Pd₃Sn from the Materials Project. With little or no cost even then, it may dissolve far beyond the dilute limit, or form a compound that isn't listed. r²SCAN puts grey tin about 0.1 eV too low beside the metal, which raises a heat that is counted from it.", "With the Sn on Mn1, relaxing moves the nearest atoms: 8 Pd by 0.02 Å outwards; 4 Mn by 0.07 Å outwards. The Sn stays on the site, and as nearest neighbours has 8 Pd at 2.67 to 2.75 Å and 4 Mn at 2.98 Å. By the cell's stress and the host's bulk modulus, each atom of Sn would swell the crystal by 4.9 Å³, or 33% of a mean atom's volume. The Sn has next to no moment. It changes the crystal's net moment by +4.82 μB.", "On Mn2 the Sn would change the volume by +4.8 Å³, and has 10 Pd at 2.74 to 2.77 Å and 2 Mn at 3.03 Å. On Pd1 it would change the volume by +3.9 Å³, and has 8 Pd at 2.70 to 2.79 Å and 4 Mn at 2.90 Å. On Pd2 it would change the volume by +4.8 Å³, and has 6 Pd at 2.71 to 2.79 Å and 6 Mn at 2.85 Å. On Pd3 it would change the volume by +5.0 Å³, and has 6 Pd at 2.72 to 2.78 Å and 6 Mn at 2.81 to 2.91 Å.", "No site between the atoms was calculated. Each cell was relaxed again after the Sn had been pushed 0.3 Å off its place, so that no symmetry could hold it. That gained no more than 0.02 eV. A lower form may still have been missed. Zero-point motion and the entropy of vibrations are left out."]}, "run_times": {"this_property": ["Choice of a supercell: 3 s on 16 vCPUs (AMD EPYC).", "r²SCAN single point (8 atoms, 1,152 k-points, spin-polarised): 25 s on 16 vCPUs (AMD EPYC).", "r²SCAN single point, 7 runs (spin-polarised): from 17 s (8 atoms, 1,152 k-points) to 5.1 min (64 atoms, 144 k-points) on 16 vCPUs (AMD EPYC), summing to 20 min.", "r²SCAN relaxation in a fixed cell, 15 runs (64 atoms, 16 k-points, spin-polarised): from 53 s (4 steps) to 3.0 min (5 steps) on 16 vCPUs (AMD EPYC), summing to 25 min.", "Together these used 12 vCPU-hours.", "Its runs, timed or not, include those on the perfect crystal, but not any shared ones behind its elements' energies and its competing phases."]}}